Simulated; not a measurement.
{"formula": "LaSc3(BO3)4", "space_group": "C2/c", "property": "electronic permittivity and Born charges", "method": {"name": "HSE06 perturbation theory, with the ions held, on the structure from r²SCAN", "program": "dft", "known_error": "In our tests of HSE06 on 19 crystals without moments, the electronic permittivity was typically 2% from the measured one, and at worst 35% too low."}, "notes": ["The indices and the reflectance, at normal incidence, hold well below the gap and above the vibrations, and the polarisability is by Clausius and Mossotti's relation. A single permittivity is a mean over directions, and the single index and the reflectance follow from the mean electronic permittivity. The principal indices are listed lowest first, and the birefringence is their spread.", "Tensors have x along a and y in the plane of a and b, and a Born tensor is that of the atom at its site's listed position, with a row for each direction of the field. An element's sites are numbered in the structure's order.", "The structure's stability wasn't tested in HSE06.", "The remaining notes are on the crystal's structure and ground state.", "The gap in r²SCAN is typically 20 to 30% too narrow, by our tests."], "structure": {"cell": {"a": 7.732, "b": 9.886, "c": 12.071, "beta": 105.33}, "sites": [["La", "4e", 0, 0.0372, 0.25], ["Sc", "4e", 0, 0.575, 0.25], ["Sc", "8f", 0.0487, 0.2509, 0.5258], ["B", "8f", 0.2014, 0.3056, 0.2258], ["B", "8f", 0.246, 0.025, 0.0002], ["O", "8f", 0.0684, 0.24, 0.1468], ["O", "8f", 0.0994, 0.0922, 0.9334], ["O", "8f", 0.11, 0.4062, 0.9313], ["O", "8f", 0.1634, 0.2716, 0.7061], ["O", "8f", 0.2025, 0.4428, 0.2417], ["O", "8f", 0.245, 0.1145, 0.4934]], "relaxed_in": "r²SCAN", "starting_structure": "a measured one from the Crystallography Open Database"}, "values": {"electronic_permittivity": 3.3, "refractive_index": 1.82, "principal_refractive_indices": [1.76, 1.843, 1.844], "birefringence": 0.083, "reflectance_below_the_gap": 0.084, "electronic_polarisability_Å3_per_formula_unit": 23.0, "electronic_permittivity_tensor": [[3.25, 0, 0.15], [0, 3.4, 0], [0.15, 0, 3.25]], "born_charges_e": [{"site": "La", "mean": 4.09, "tensor": [[4.1, 0, 0], [0, 4.09, 0], [0.03, 0, 4.08]]}, {"site": "Sc1", "mean": 3.86, "tensor": [[4.05, 0, -0.11], [0, 3.76, 0], [-0.13, 0, 3.78]]}, {"site": "Sc2", "mean": 3.87, "tensor": [[3.81, 0.13, -0.12], [0.1, 3.79, 0.14], [-0.13, 0.19, 4.01]]}, {"site": "B1", "mean": 2.37, "tensor": [[1.89, -0.09, 1.05], [-0.06, 3.17, 0.21], [1.05, 0.16, 2.04]]}, {"site": "B2", "mean": 2.37, "tensor": [[2.15, 0.06, 1.2], [0.05, 3.11, 0.14], [1.19, 0.16, 1.84]]}, {"site": "O1", "mean": -2.11, "tensor": [[-1.62, -0.49, -0.59], [-0.52, -1.92, -0.09], [-0.53, -0.03, -2.78]]}, {"site": "O2", "mean": -2.09, "tensor": [[-2.01, 0.77, -0.41], [0.76, -2.19, -0.18], [-0.41, -0.15, -2.07]]}, {"site": "O3", "mean": -2.08, "tensor": [[-1.97, -0.78, -0.55], [-0.81, -1.94, -0.13], [-0.54, -0.16, -2.31]]}, {"site": "O4", "mean": -2.1, "tensor": [[-2.0, 0.63, -0.5], [0.6, -2.07, 0.14], [-0.52, 0.16, -2.25]]}, {"site": "O5", "mean": -2.11, "tensor": [[-2.3, 0.21, -0.04], [0.26, -2.87, -0.2], [-0.05, -0.2, -1.15]]}, {"site": "O6", "mean": -2.09, "tensor": [[-2.01, -0.04, 0.01], [-0.07, -2.99, -0.02], [-0.01, 0.01, -1.27]]}]}, "measured": ["Measured on LaSc3(BO3)4 (phase not stated): refractive index 1.8272 (single crystal, at 1000 nm, along y)."], "ground_state": {"method": "r²SCAN", "program": "dft", "energy_above_hull_meV_per_atom": 0, "magnetic_order": "none"}, "run_times": {"this_property": ["HSE06 single point (40 atoms, 9 k-points): 20 s on 16 vCPUs (AMD EPYC).", "HSE06 DFPT permittivity and Born charges with their ground state (40 atoms, 9 k-points, further k-points of its own for the field's response): 1.8 min on 16 vCPUs (AMD EPYC).", "Together these used 34 vCPU-minutes."]}}